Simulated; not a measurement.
{"series": "H₂S splitting across the bonds of amorphous La₂Si₂O₇", "what_changes": "the bond", "about": "These values are gathered from the members' own records, and the series may have further members that aren't given here. A pair of members is compared in the methods that have both. The methods disagree on it if two put it in opposite orders, each by more than any stated margin, and it's otherwise too close to tell if one is within that margin. Signs are counted likewise. A percentage is null where the mean size is within the margin. Agreement between methods doesn't show that they're right.", "quantities": [{"quantity": "the lowest energy of reaction, in eV", "methods_and_checks": ["Plane-wave PAW DFT in VASP 6.6.1, at Γ, in periodic amorphous cells with no surface, which a learned potential quenched or annealed and DFT relaxed. The learned potential PET-MAD searched the bonds, and r²SCAN+rVV10 repeated a few. The other methods are single points at its structures. A molecule H–Y splits across a bond M–X, to give M–Y and X–H. It reacts, with no second one to help it, and energies have no zero-point term. A top is a path's highest saddle, and its barrier counts from the lowest minimum found before it, inside the film. A lowest value is among the few bonds that DFT repeated, and a typical one is a mean over about three near the potential's median. Energies over the free gas include the strain of making room in a cell of fixed volume, which a surface would spare, and which can outweigh the bonds' own energies in a dense film or for a large molecule. At a metal, Y usually ends among several cations, of which M is only one and needn't be the nearest, so a film's different bonds can give much the same products. In a silicate X may have no second Si, so that the reaction there cuts no bridge between two Si. These reactions missed our thin check against measurements: the lowest energies of reaction were about 1.1 eV (530%) too low, the measured ones lay between our lowest and typical ones, and one of three orders was wrong. In small molecules all four functionals put such tops about 0.2 eV (15%) under CCSD(T)'s, so their agreement doesn't bound the error. A typical value is also unsure by about 0.2 eV (11 to 27%), from the choice of bonds. In films with a metal, a harder search moved values by up to 0.4 eV (about half their size), and a large molecule's typical ones by far more."], "members": [{"member": "La–O", "note": "M and X stay bonded.", "r²SCAN+rVV10": -1.21, "r²SCAN": -0.77, "rev-vdW-DF2": -0.99, "PBE0-D3(BJ)": -1.3}, {"member": "Si–O", "note": "M and X stay bonded.", "r²SCAN+rVV10": 0.59, "r²SCAN": 1.03, "rev-vdW-DF2": 0.63, "PBE0-D3(BJ)": 0.41}], "agreement": {"margin": 0.1, "all methods": {"on_each_member's_sign": {"agree": 2, "disagree": 0}, "on_each_pair's_order": {"agree": 1, "disagree": 0}}, "r²SCAN against r²SCAN+rVV10": {"on_each_member's_sign": {"agree": 2, "disagree": 0}, "on_each_pair's_order": {"agree": 1, "disagree": 0}, "mean_difference": 0.44, "mean_absolute_difference_as_percent_of_the_mean_size": 48.9, "mean_absolute_difference_in_changes_between_members_as_percent_of_their_mean_size": 0.0}, "rev-vdW-DF2 against r²SCAN+rVV10": {"on_each_member's_sign": {"agree": 2, "disagree": 0}, "on_each_pair's_order": {"agree": 1, "disagree": 0}, "mean_difference": 0.13, "mean_absolute_difference_as_percent_of_the_mean_size": 14.4, "mean_absolute_difference_in_changes_between_members_as_percent_of_their_mean_size": 10.0}, "PBE0-D3(BJ) against r²SCAN+rVV10": {"on_each_member's_sign": {"agree": 2, "disagree": 0}, "on_each_pair's_order": {"agree": 1, "disagree": 0}, "mean_difference": -0.135, "mean_absolute_difference_as_percent_of_the_mean_size": 15.0, "mean_absolute_difference_in_changes_between_members_as_percent_of_their_mean_size": 5.0}}}, {"quantity": "a typical energy of reaction, in eV", "methods_and_checks": ["Plane-wave PAW DFT in VASP 6.6.1, at Γ, in periodic amorphous cells with no surface, which a learned potential quenched or annealed and DFT relaxed. The learned potential PET-MAD searched the bonds, and r²SCAN+rVV10 repeated a few. The other methods are single points at its structures. A molecule H–Y splits across a bond M–X, to give M–Y and X–H. It reacts, with no second one to help it, and energies have no zero-point term. A top is a path's highest saddle, and its barrier counts from the lowest minimum found before it, inside the film. A lowest value is among the few bonds that DFT repeated, and a typical one is a mean over about three near the potential's median. Energies over the free gas include the strain of making room in a cell of fixed volume, which a surface would spare, and which can outweigh the bonds' own energies in a dense film or for a large molecule. At a metal, Y usually ends among several cations, of which M is only one and needn't be the nearest, so a film's different bonds can give much the same products. In a silicate X may have no second Si, so that the reaction there cuts no bridge between two Si. These reactions missed our thin check against measurements: the lowest energies of reaction were about 1.1 eV (530%) too low, the measured ones lay between our lowest and typical ones, and one of three orders was wrong. In small molecules all four functionals put such tops about 0.2 eV (15%) under CCSD(T)'s, so their agreement doesn't bound the error. A typical value is also unsure by about 0.2 eV (11 to 27%), from the choice of bonds. In films with a metal, a harder search moved values by up to 0.4 eV (about half their size), and a large molecule's typical ones by far more."], "members": [{"member": "La–O", "note": "It's over 2 bonds. M and X stay bonded at 2 of them.", "r²SCAN+rVV10": 0.97, "r²SCAN": 1.41, "rev-vdW-DF2": 1.17, "PBE0-D3(BJ)": 0.88}, {"member": "Si–O", "note": "It's over 1 bond. The potential found a path of this reaction's own at only 2 of 24 random bonds.", "r²SCAN": 2.11, "rev-vdW-DF2": 1.86, "PBE0-D3(BJ)": 1.4}]}]}